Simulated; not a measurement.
{"formula": "Ca2ThSi8O20", "space_group": "I422", "property": "point defect", "of": {"defect": "interstitial H"}, "method": {"name": "r²SCAN supercell at one k-point, searched from several starting structures in PBEsol, corrected for its size, and set against HSE06's band edges", "program": "VASP 6.6.1, with our DFT code for the band edges and the permittivity, and pydefect 0.10.1 for the correction", "known_error": "Hydrogen's levels were 0.07 eV from measured ones on average in eight semiconductors, though in wide gaps it came out deep where a shallow state is also seen; formation energies were 0.5 eV off for Schottky and Frenkel pairs, nearly all in halides, and a like calculation of neutral oxygen vacancies was 0.8 eV off."}, "notes": ["Charges from +1 to −1 were calculated, in a supercell of 124 atoms whose images lie 10.6 Å apart. There, at one mean-value k-point, away from Γ, VASP relaxed eleven defect structures with PBEsol, and then, with r²SCAN, the best at each charge that the defect held. A relaxation stops, often at its first step in the second functional, once it is predicted to gain under 4 meV more in the first or 8 meV in the second, and that gain is counted. One that runs out of steps may have up to 50 meV left. The size correction (after Kumagai and Oba) uses a static permittivity of 6.1 to 7.1 by axis.", "Only its likeliest places were calculated, so a lower one may have been missed. Only the nearest neighbours are listed, so longer bonds may be left out. HSE06 often makes so wide a gap too narrow, by a few tenths of an eV or, in the widest, by over 2 eV, so levels may lie further from one edge or both than is given, and one just inside the true gap may be missed. The edges' error also passes into the formation energies of charged states, and of those with a shallow or localised carrier.", "The remaining notes are on the crystal's structure and ground state.", "The gap in r²SCAN is typically 20 to 30% too narrow, by our tests."], "structure": {"cell": {"a": 7.478, "c": 15.041}, "sites": [["Ca", "4c", 0, 0.5, 0], ["Th", "2a", 0, 0, 0], ["Si", "16k", 0.1674, 0.2479, 0.6474], ["O", "8j", 0.2037, 0.7037, 0.25], ["O", "16k", 0.0485, 0.2463, 0.3733], ["O", "16k", 0.106, 0.2569, 0.9193]], "relaxed_in": "r²SCAN", "starting_structure": "a measured one from the Crystallography Open Database"}, "values": {"host_band_gap_eV": 6.79, "stable_charges": [1, -1], "transition_levels": [{"charges": "+1/-1", "above_valence_band_eV": 4.56, "below_conduction_band_eV": 2.23}], "formation_energy_with_fermi_level_at_valence_band_top_eV": {"+1": -2.18, "0": 2.95, "-1": 6.94}, "formation_energy_with_fermi_level_in_mid_gap_eV": 1.21, "growth_for_these_energies": {"favours_the_defect": "most", "chemical_potentials_from_elements_at_0_K_eV": {"H": -0.71}, "in_equilibrium_with": ["H₂ gas at 1000 K and 1 bar"]}}, "ground_state": {"method": "r²SCAN", "program": "our DFT code", "energy_above_hull_meV_per_atom": 0, "magnetic_order": "none"}, "notes_on_the_results": {"notes": ["Aligned by the mean electrostatic potential, HSE06's valence-band top lies 0.83 eV below r²SCAN's, and its conduction-band bottom 0.35 eV above r²SCAN's, whose gap is 5.60 eV with the supercell's settings. These values leave out spin–orbit coupling, which hardly changes the ground state's gap. Unless it is said below, a deep level stays put while those edges move, so its depth changes by that edge's shift.", "The level (+1/−1) takes more than one electron at once (negative U), and there the charge 0 lies 0.57 eV higher.", "At a charge of +1, it has 1 O at 0.99 Å. At a charge of −1, it has 1 Si at 1.51 Å.", "H₂ is taken as no richer than at 1000 K and 1 bar, and all else is at 0 K. Steam and hydrogen's other gaseous compounds are counted only as solids at 0 K, so in a crystal that hydrogen reduces easily the true formation energy is higher. With the Fermi level less than 2.18 eV above the valence-band top its energy is below zero, so it would form until it had pushed the Fermi level back."]}, "run_times": {"this_property": ["Our DFT code, r²SCAN single point (31 atoms, 3×3×3 k-mesh): 19 s on 4 vCPUs (AMD EPYC).", "Our DFT code, HSE06 single point (31 atoms, 16 k-points): 49 s on 16 vCPUs (AMD EPYC).", "Our DFT code, r²SCAN single point with band energies (31 atoms, 75 k-points, bands at 4 k-points): 32 s on 4 vCPUs (AMD EPYC).", "Our DFT code, r²SCAN DFPT Γ-point phonons, permittivity and Born charges with their ground state (31 atoms, 3×3×3 k-mesh, further k-points of its own for the field's response): 73 s on 16 vCPUs (AMD EPYC).", "pydefect, finite-size charge corrections, 11 runs: 2 to 3 s each on 4 vCPUs, summing to 26 s.", "Its runs, timed or not, include those on the perfect crystal, and any on an element, but not those behind its hull of competing phases."]}}